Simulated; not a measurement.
{"formula": "BaV(BO3)2", "space_group": "R-3", "property": "magnetic ground state among collinear orders", "method": {"name": "r²SCAN+U (U = 1 eV on V)", "program": "dft", "known_error": "On oxides and halides with a U in our tests, it told rightly whether a magnet has a net moment or is an antiferromagnet in 158 of 184, missed measured ordered moments by 0.3 μB on average, and gave an order to 10 of 11 that really have none. Its competing phases and elements may have used any of our builds. Put on one zero, their energies agreed within 0.13 meV per atom in nine of ten, but about one magnetic run in fifty ended in another state."}, "notes": ["The moments are spins alone, and a site's is that within a sphere whose radius is about 0.4 of its atom's shortest bond.", "A U can give moments to a compound with one d electron that really has none, as it does the metal SrVO₃, and VO₂, whose ions really pair."], "caution": "Some of these results are doubtful; see the notes after them.", "values": {"magnetic_order": "ferromagnetic", "kind_of_order_is_decided_in_this_method": false, "net_moment_μB_per_formula_unit": 1.0, "magnetisation_T": 0.099, "site_moments_μB": {"V": 0.84}, "list_of_orders": [{"order": "parallel spins", "energy_meV_per_magnetic_atom": 0}, {"order": "spins opposed in none of the V–V pairs at 5.02 Å and all at 6.14 Å", "energy_meV_per_magnetic_atom": 0.4}, {"order": "spins opposed in 1/3 of the V–V pairs at 5.02 Å and 1/6 at 6.14 Å", "energy_meV_per_magnetic_atom": 1.1}, {"order": "spins opposed in 2/3 of the V–V pairs at 5.02 Å and 1/3 at 6.14 Å", "energy_meV_per_magnetic_atom": 2.2}]}, "structure": {"cell": {"a": 5.019, "c": 16.246}, "sites": [["Ba", "3a", 0, 0, 0], ["V", "3b", 0, 0, 0.5], ["B", "6c", 0, 0, 0.2321], ["O", "18f", 0.0218, 0.4733, 0.9029]], "relaxed_in": "r²SCAN+U (U = 1 eV on V)", "starting_structure": "a calculated one from the Alexandria database"}, "ground_state": {"method": "r²SCAN+U", "program": "dft", "energy_above_hull_meV_per_atom": 41}, "notes_on_the_results": {"notes": ["By their coarse meshes of k-points, the list's energies can be several meV off.", "The magnetic order is undecided, since the lowest states are too close to rank with confidence. One of them has opposed spins and no net moment, and the values are for another.", "This is the lowest state found from six collinear starts. The list's distances and energies, per V, are from rougher runs with fewer k-points, on the structure relaxed from parallel spins. With the full k-points, and relaxed only where that promised a gain, the best other state lies 0.4 meV per V higher. The gap depends on the order: in r²SCAN+U and on the same k-points, another state, with opposed spins and no net moment, has a gap that is 0.09 eV wider. The list leaves out further states, from +2.3 up.", "The electrons with a U may settle in several states, and this is the lowest that a search found in this cell."]}}